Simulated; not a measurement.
{"formula": "TlBiSnBr6", "space_group": "P4_2nm", "property": "relaxed structure and formation energy", "method": {"name": "r²SCAN+rVV10", "program": "dft"}, "notes": ["A learned potential took the relaxation's first steps, and DFT finished it. No distortion of lower symmetry was looked for, except any that an order of spins or orbitals brings, so the crystal may be unstable against one.", "The values with spin–orbit coupling rest on a further run, with no atom moved. All the others leave it out. In our tests on four compounds of Pb, formation energies lay 0.12 eV per atom below measured enthalpies on average without the coupling, and 0.03 below with it.", "The hull is built from a list of measured and predicted phases of these elements, in the same method. Most of those were relaxed by a learned potential and then loosely by DFT, which in a few left the potential's cell as it was.", "Without spin–orbit coupling, which lowers free atoms of Tl, Pb, Bi and Po, the cohesive energy is too high.", "A label such as Br1 counts that element's sites, in the structure's order.", "Our list of phases has no other structure of this formula, so none was compared.", "Without spin–orbit coupling, the gap in r²SCAN+rVV10 of a compound of Pb, Bi or Po can be far wider than the real one, as it is in PbTe and Bi₂Te₃.", "With spin–orbit coupling a gap in r²SCAN+rVV10 is usually too narrow, so it needn't be nearer the real one than the gap without."], "values": {"formation_energy_eV_per_atom": -0.797, "energy_above_hull_meV_per_atom": 73, "cohesive_energy_eV_per_atom": 2.71, "band_gap_eV": 1.98, "gap_is_direct": false, "least_direct_gap_eV": 2.21, "density_g_per_cm3": 4.95, "volume_Å3_per_atom": 37.71, "magnetic_order": "none", "formation_energy_with_spin_orbit_eV_per_atom": -0.734, "band_gap_with_spin_orbit_eV": 1.28, "least_direct_gap_with_spin_orbit_eV": 1.48, "dimensions_of_bonding": 3, "is_polar": true, "nearest_neighbours_Å": {"Bi–Br": 2.84, "Sn–Br": 2.91, "Tl–Br": 3.22}, "neighbours": {"Tl": "6 Br (4 at 3.22 and 2 at 3.24 Å) [TlBr₆ octahedron, angles 83 to 94°]", "Bi": "6 Br (2 at 2.84, 2 at 2.88 and 2 at 2.89 Å) [BiBr₆ octahedron, angles 81 to 96°]", "Sn": "6 Br (2 at 2.91, 2 at 2.96 and 2 at 3.01 Å) [SnBr₆ octahedron, angles 80 to 97°]", "Br1": "1 Bi at 2.89 Å, 1 Sn at 2.91 Å and 1 Tl at 3.22 Å", "Br2": "1 Bi at 2.88 Å, 1 Sn at 2.96 Å and 1 Tl at 3.24 Å", "Br3": "1 Bi at 2.84 Å, 1 Sn at 3.01 Å and 1 Tl at 3.22 Å"}, "lowest_mixture_of_other_formulas": [{"formula": "TlSn2Br5", "space_group": "I4/mcm", "share_of_atoms": 0.444, "formation_energy_eV_per_atom": -0.884, "structure_is_from": "the Materials Project"}, {"formula": "BiBr3", "space_group": "C2/m", "share_of_atoms": 0.333, "formation_energy_eV_per_atom": -0.814, "structure_is_from": "the Materials Project"}, {"formula": "Tl2BiBr5", "space_group": "Pnma", "share_of_atoms": 0.222, "formation_energy_eV_per_atom": -0.925, "structure_is_by_analogy": true}], "energy_above_that_mixture_meV_per_atom": 73}, "structure": {"cell": {"a": 7.208, "c": 13.065}, "sites": [["Tl", "2a", 0, 0, 0], ["Bi", "2a", 0, 0, 0.3335], ["Sn", "2a", 0, 0, 0.6715], ["Br", "4c", 0.184, 0.184, 0.5017], ["Br", "4c", 0.21, 0.21, 0.1861], ["Br", "4c", 0.2214, 0.2214, 0.8236]], "relaxed_in": "r²SCAN+rVV10", "before_relaxation": {"source": "a calculated one from the Alexandria database", "space_group": "P4_2nm", "cell": {"a": 7.305, "c": 13.447}, "sites": [["Tl", "2a", 0, 0, 0], ["Bi", "2a", 0, 0, 0.3328], ["Sn", "2a", 0, 0, 0.67], ["Br", "4c", 0.1801, 0.1801, 0.5001], ["Br", "4c", 0.2082, 0.2082, 0.1876], ["Br", "4c", 0.221, 0.221, 0.8216]]}}, "notes_on_the_results": {"notes": ["Through its 6 Br, Tl shares edges with 1 Bi and 1 Sn, and corners with 4 Bi and 4 Sn. Through its 6 Br, Bi shares edges with 1 Tl and 1 Sn, and corners with 4 Tl and 4 Sn. Through its 6 Br, Sn shares edges with 1 Tl and 1 Bi, and corners with 4 Tl and 4 Bi.", "The formation energy is relative to hcp Tl, rhombohedral Bi, grey Sn and solid Br₂.", "No moments survive from a start with parallel spins.", "The band gap is indirect, from Z to R. The least direct gap lies at Γ."], "on_the_method": {"known_error": "On compounds with a large volume per atom in our tests, it missed measured formation enthalpies by 0.06 eV per atom and volumes by 1.7% on average. Its competing phases and elements may have used any of our builds. Put on one zero, their energies agreed within 0.13 meV per atom in nine of ten, but about one magnetic run in fifty ended in another state."}}, "run_times": {"relaxation_and_ground_state": ["The learned potential PET-MAD, first guess at the structure, which DFT may not use (18 atoms): 8 s on 4 vCPUs (AMD EPYC).", "r²SCAN+rVV10 single point, 2 runs (18 atoms): 17 s (8 k-points) and 31 s (16 k-points, spin-polarised) on 4 vCPUs (Intel Xeon).", "r²SCAN+rVV10 relaxation, 2 runs (18 atoms): 19 s (16 k-points, 7 steps) and 34 s (75 k-points, 2 steps) on 16 vCPUs (Intel Xeon).", "r²SCAN+rVV10 single point with band energies, 2 runs (18 atoms, 16 k-points): 10 s (bands at 24 k-points) and 11 s (bands at 26 k-points) on 16 vCPUs (Intel Xeon).", "r²SCAN+rVV10+SOC single point with band energies, 2 runs (18 atoms, 8 k-points): 25 s (with a search for the band edges over many further k-points) and 29 s (bands at 11 k-points) on 16 vCPUs (Intel Xeon).", "Together these used 38 vCPU-minutes."]}}